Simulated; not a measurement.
{"series": "Binding of CH₂N₅⁻, to give Cr(III) with n × 5-aminotetrazolate, at a net charge of +3 − n", "what_changes": "the number of ligands, n", "about": "These values are gathered from the members' own records, and the series may have further members that aren't given here. A pair of members is compared in the methods that have both. The methods disagree on it if two put it in opposite orders, each by more than any stated margin, and it's otherwise too close to tell if one is within that margin. Signs are counted likewise. A percentage is null where the mean size is within the margin. Agreement between methods doesn't show that they're right.", "quantities": [{"quantity": "log₁₀ K of binding, with 12 outer waters", "methods_and_checks": ["Single points in def2-TZVPD and SMD water, with any CCSD(T) in a local approximation (DLPNO) and near its basis limit, on B3LYP-D4's structures and vibrations of the lowest forms that a learned potential proposed, at 25 °C. Any CCSD(T) has ωB97M-V's outer waters. All methods share their arrangements, which scatter by about 6 kJ/mol a solute, so small differences between members may be chance. Against 553 binding constants that were measured, or follow from measured constants, ωB97M-V's values with 12 outer waters were 2.5 powers of ten off on average (50% of their mean size), with a mean error of +1.8. The other methods' average misses were: PBE0-D3(BJ) 3.3, r²SCAN-D4 2.9, CCSD(T) 2.5 (on 131). Between like-charged cases that differ only in the ion or the ligand, the 2741 changes were off by 67% of their measured mean size, and 92% of the 1754 of a power of ten or more had the right sign. Within one oxidation state, the 2708 changes were off by 67% of their measured mean size, and 92% of the 1736 of a power of ten or more had the right sign. The check of ωB97M-V, whose marks were 2 powers of ten, 50% and 85%, was missed."], "members": [{"member": "n = 1", "note": "[Cr(H₂O)₆]³⁺ + CH₂N₅⁻ ⇌ [Cr(CH₃N₅)(OH)(H₂O)₄]²⁺ + H₂O.", "ωB97M-V": 5.9, "PBE0-D3(BJ)": 5.3, "r²SCAN-D4": 5.7}, {"member": "n = 2", "note": "[Cr(CH₃N₅)(OH)(H₂O)₄]²⁺ + CH₂N₅⁻ ⇌ [Cr(CH₃N₅)₂(OH)₂(H₂O)₂]⁺ + H₂O.", "ωB97M-V": 5.2, "PBE0-D3(BJ)": 4.6, "r²SCAN-D4": 6.2}], "agreement": {"margin": 0.5, "all methods": {"on_each_member's_sign": {"agree": 2, "disagree": 0}, "on_each_pair's_order": {"agree": 0, "disagree": 0, "too_close_to_tell": 1}}, "PBE0-D3(BJ) against ωB97M-V": {"on_each_member's_sign": {"agree": 2, "disagree": 0}, "on_each_pair's_order": {"agree": 1, "disagree": 0}, "mean_difference": -0.6, "mean_absolute_difference_as_percent_of_the_mean_size": 10.8, "mean_absolute_difference_in_changes_between_members_as_percent_of_their_mean_size": 0.0}, "r²SCAN-D4 against ωB97M-V": {"on_each_member's_sign": {"agree": 2, "disagree": 0}, "on_each_pair's_order": {"agree": 0, "disagree": 0, "too_close_to_tell": 1}, "mean_difference": 0.4, "mean_absolute_difference_as_percent_of_the_mean_size": 10.8, "mean_absolute_difference_in_changes_between_members_as_percent_of_their_mean_size": 171.4}}}, {"quantity": "log₁₀ K of binding, with no outer waters", "methods_and_checks": ["Single points in def2-TZVPD and SMD water, with any CCSD(T) in a local approximation (DLPNO) and near its basis limit, on B3LYP-D4's structures and vibrations of the lowest forms that a learned potential proposed, at 25 °C. Each species' form was chosen by ωB97M-V, allowing for outer waters, and so needn't be its lowest without them, or in another method. Against 553 binding constants that were measured, or follow from measured constants, ωB97M-V's values with no outer waters were 9.3 powers of ten off on average (185% of their mean size), with a mean error of +9.3. The other methods' average misses were: PBE0-D3(BJ) 10.0, r²SCAN-D4 10.1, LC-ωPBE-D3(BJ) 10.4, CCSD(T) 9.1 (on 188). Between like-charged cases that differ only in the ion or the ligand, the 2741 changes were off by 121% of their measured mean size, and 93% of the 1754 of a power of ten or more had the right sign. Within one oxidation state, the 2708 changes were off by 120% of their measured mean size, and 93% of the 1736 of a power of ten or more had the right sign. The check of ωB97M-V, whose marks were 2 powers of ten, 50% and 85%, was missed."], "members": [{"member": "n = 1", "note": "[Cr(H₂O)₆]³⁺ + CH₂N₅⁻ ⇌ [Cr(CH₃N₅)(OH)(H₂O)₄]²⁺ + H₂O.", "ωB97M-V": 15.9, "PBE0-D3(BJ)": 18.1, "r²SCAN-D4": 18.2, "LC-ωPBE-D3(BJ)": 18.2}, {"member": "n = 2", "note": "[Cr(CH₃N₅)(OH)(H₂O)₄]²⁺ + CH₂N₅⁻ ⇌ [Cr(CH₃N₅)₂(OH)₂(H₂O)₂]⁺ + H₂O.", "ωB97M-V": 9.0, "PBE0-D3(BJ)": 10.7, "r²SCAN-D4": 10.9, "LC-ωPBE-D3(BJ)": 11.1}], "agreement": {"margin": 0.5, "all methods": {"on_each_member's_sign": {"agree": 2, "disagree": 0}, "on_each_pair's_order": {"agree": 1, "disagree": 0}}, "PBE0-D3(BJ) against ωB97M-V": {"on_each_member's_sign": {"agree": 2, "disagree": 0}, "on_each_pair's_order": {"agree": 1, "disagree": 0}, "mean_difference": 1.95, "mean_absolute_difference_as_percent_of_the_mean_size": 15.7, "mean_absolute_difference_in_changes_between_members_as_percent_of_their_mean_size": 7.2}, "r²SCAN-D4 against ωB97M-V": {"on_each_member's_sign": {"agree": 2, "disagree": 0}, "on_each_pair's_order": {"agree": 1, "disagree": 0}, "mean_difference": 2.1, "mean_absolute_difference_as_percent_of_the_mean_size": 16.9, "mean_absolute_difference_in_changes_between_members_as_percent_of_their_mean_size": 5.8}, "LC-ωPBE-D3(BJ) against ωB97M-V": {"on_each_member's_sign": {"agree": 2, "disagree": 0}, "on_each_pair's_order": {"agree": 1, "disagree": 0}, "mean_difference": 2.2, "mean_absolute_difference_as_percent_of_the_mean_size": 17.7, "mean_absolute_difference_in_changes_between_members_as_percent_of_their_mean_size": 2.9}}}, {"quantity": "the product's shortest bond from the centre to that ligand, in Å", "methods_and_checks": ["B3LYP-D4 in C-PCM water, with no outer waters. Each species' form was chosen by ωB97M-V, allowing for outer waters, and so needn't be its lowest without them, or in another method."], "members": [{"member": "n = 1", "note": "In [Cr(CH₃N₅)(OH)(H₂O)₄]²⁺.", "B3LYP-D4": 2.043}, {"member": "n = 2", "note": "In [Cr(CH₃N₅)₂(OH)₂(H₂O)₂]⁺.", "B3LYP-D4": 2.055}]}]}